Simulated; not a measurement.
{"formula": "PbS", "space_group": "Fm-3m", "property": "relaxed structure and ground state", "method": {"name": "AM05", "program": "VASP 6.6.1", "in_general": "The crystal is relaxed with density functional theory in VASP, a plane-wave PAW code, using AM05, a GGA functional, with spin. DFT starts from a learned potential's guess (PET-MAD or PET-OMat) where that lies near the starting structure, and from the starting structure too where the guess goes far. A few collinear magnetic orders are tried wherever a moment survives, and the relaxation keeps the starting symmetry unless such an order lowers it. All this is at 0 K, for perfectly ordered crystals, without zero-point energy, spin–orbit coupling, a Hubbard U or long-range dispersion forces. VASP gives the energies, forces and stresses, and our own optimiser moves the atoms and the cell, with the stress corrected for the finite cutoff.", "caveats": ["Spin–orbit coupling, which is left out, may narrow or close this gap. In our tests on 186 insulators with lead, pooled over methods from PBE and r²SCAN to hybrids and G₀W₀, it took 0.3 eV off the gap in the median, and up to 1.4."]}, "values": {"volume_Å3_per_atom": 25.88, "density_g_per_cm3": 7.68, "band_gap_eV": 0.3, "least_direct_gap_eV": 0.3, "magnetic_order": "none"}, "structure": {"cell": {"a": 5.916}, "sites": [["Pb", "4a", 0, 0, 0], ["S", "4b", 0.5, 0.5, 0.5]], "relaxed_in": "AM05", "starting_structure": "a measured one from the Crystallography Open Database", "before_relaxation": {"space_group": "Fm-3m", "cell": {"a": 5.93}, "sites": [["Pb", "4a", 0, 0, 0], ["S", "4b", 0.5, 0.5, 0.5]]}}, "measured": ["Measured at 250 K: a = 5.930 Å (Noda et al., Acta Crystallographica C, 1987; COD 9013402). The relaxed volume is 0.7% smaller."], "notes_on_the_results": {"notes": ["Relaxed PbS: space group Fm-3m, 2 atoms in the primitive cell, 25.88 Å³ per atom, 7.68 g/cm³", "Neighbours: Pb has 6 S at 2.96 Å [PbS₆ octahedron]. S has 6 Pb at 2.96 Å.", "Elemental S couldn't be calculated in AM05, so there is no formation energy.", "Magnetism: no moments survive from a start with parallel spins.", "Band gap (AM05): 0.30 eV, direct, at L. Spin–orbit coupling, which is left out, may narrow or close this gap. In our tests on 186 insulators with lead, pooled over methods from PBE and r²SCAN to hybrids and G₀W₀, it took 0.3 eV off the gap in the median, and up to 1.4."]}, "run_times": {"this_calculation": ["VASP, AM05 single point, 2 runs (2 atoms): 10 s (5×5×5 k-mesh, spin-polarised, light settings) and 12 s (7×7×7 k-mesh) on 16 vCPUs (AMD EPYC).", "The learned potential PET-OMat, finite-difference Hessian to precondition DFT's relaxation (2 atoms): 9 s on 4 vCPUs (AMD EPYC).", "VASP, AM05 relaxation (2 atoms, 5×5×5 k-mesh, 3 steps): 25 s on 16 vCPUs (AMD EPYC).", "VASP, AM05 single point with band energies (2 atoms, 7×7×7 k-mesh, bands at 112 k-points): 27 s on 16 vCPUs (AMD EPYC).", "Together these used 20 vCPU-minutes."]}}